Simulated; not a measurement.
{"formula": "Ti6VGa", "space_group": "Amm2", "property": "magnetic ground state among collinear orders", "method": {"name": "r²SCAN", "program": "dft", "known_error": "On metals of V to Ni other than oxides and halides in our tests, it told rightly whether a magnet has a net moment or is an antiferromagnet in 82 of 96, made strong magnets' net moments 14% too large on average, and gave moments to 13 of 22 that have no magnetic order. Its competing phases and elements may have used any of our builds. Put on one zero, their energies agreed within 0.13 meV per atom in nine of ten, but about one magnetic run in fifty ended in another state."}, "notes": ["The moments are spins alone, and a site's is that within a sphere whose radius is about 0.4 of its atom's shortest bond.", "A label such as Ti3 counts that element's sites, in the structure's order.", "Plain r²SCAN's moments in the antiferromagnetic metals that we tested were about right where the measured ones are large, but 1 to 2 μB too high where those are about 2 μB or less. Plain r²SCAN also gives moments, small or large, to many metals that have no magnetic order."], "caution": "Some of these results are doubtful; see the notes after them.", "values": {"magnetic_order": "antiferromagnetic", "kind_of_order_is_decided_in_this_method": true, "net_moment_μB_per_formula_unit": 0.0, "site_moments_μB": {"Ti3": [0.34, -0.34], "Ti1": [1.23, -1.23], "Ti4": [0.52, -0.52], "Ti2": [1.21, -1.21], "V": [2.09, -2.09], "Ga": [0.1, -0.1]}, "list_of_orders": [{"order": "the ground state's order (spins opposed in all of the Ti2–V pairs at 3.17 Å, all of the Ti1–V pairs at 3.21 Å and all of the Ti1–Ti2 pairs at 3.26 Å)", "energy_meV_per_magnetic_atom": -183}, {"order": "spins opposed in all of the Ti2–V pairs at 3.17 Å, all of the Ti1–V pairs at 3.21 Å and none of the Ti1–Ti2 pairs at 3.26 Å", "energy_meV_per_magnetic_atom": -134}, {"order": "spins opposed in none of the Ti2–V pairs at 3.17 Å, all of the Ti1–V pairs at 3.21 Å and all of the Ti1–Ti2 pairs at 3.26 Å, with much smaller moments on some of the Ti", "energy_meV_per_magnetic_atom": -77}, {"order": "parallel spins (0.7 μB on only half of the Ti), with much smaller moments on some of the Ti", "energy_meV_per_magnetic_atom": 0}]}, "structure": {"cell": {"a": 4.558, "b": 6.411, "c": 9.198}, "sites": [["Ti", "2a", 0, 0, 0], ["Ti", "2b", 0.5, 0, 0.253], ["Ti", "4d", 0, 0.2492, 0.7465], ["Ti", "4e", 0.5, 0.2378, 0.5072], ["V", "2a", 0, 0, 0.4921], ["Ga", "2b", 0.5, 0, 0.7642]], "relaxed_in": "r²SCAN", "starting_structure": "a calculated one from the Alexandria database"}, "ground_state": {"method": "r²SCAN", "program": "dft", "energy_above_hull_meV_per_atom": 45}, "notes_on_the_results": {"notes": ["By their coarse meshes of k-points, the list's energies can be several meV off.", "The crystal's relaxation began in space group P-6m2 with 8 atoms in the primitive cell, and didn't keep that symmetry.", "Spins are opposed in all of the Ti2–V pairs at 3.17 Å and in all of the Ti1–V pairs at 3.21 Å. The spins form alternating (012) layers, 1.9 Å apart. In the usual hexagonal axes of the undistorted crystal, they are (210) layers.", "This is the lowest state found from 23 collinear starts. The list's distances and energies, per magnetic atom, are from rougher runs with fewer k-points, on one structure close to the final one. With the two compared states relaxed and with the full k-points, this state lies 40 meV per magnetic atom below the state whose large V spins are parallel. In the list, the lowest state with parallel spins has a net 4.0 μB per formula unit, and the compared run has 0.4. The list leaves out further states, from −74 up. The atoms that count as magnetic here are 1/3 of the Ti and all of the V."]}}